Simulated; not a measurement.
{"formula": "CrBe12", "space_group": "I4/mmm", "property": "shifts of the vibrations at Γ with pressure", "method": {"name": "harmonic modes at Γ, from force constants by displacements in r²SCAN, in cells with 2% less and more volume, with the shape and atoms relaxed, in the same magnetic order", "program": "The DFT code, with our own scripts for the modes and their slopes", "known_error": "In our only test on a metal, Sb, the slope was nearly twice the measured one, while in 14 insulators without moments, half of 62 measured slopes, all under 10 cm⁻¹ per GPa, were met within 0.4."}, "notes": ["A Grüneisen parameter is −d ln ν/d ln V, and a slope is that times the frequency over the bulk modulus, both at zero pressure and 0 K.", "In our tests on 20 non-magnetic metals in r²SCAN, 1.5 times the k-points along each axis changed the highest line's Grüneisen parameter by 3% or less in 18, and by 10 and 14% in the other two.", "In our tests, two codes' Grüneisen parameters differed by up to 0.15 for lines above 170 cm⁻¹, and mostly by up to 0.4 for those from 90 to 150, and none under 90 was compared.", "The k-points can move a metal's low modes far: in our tests a denser mesh raised one by half in one metal, and made a large imaginary one real in another.", "The remaining notes are on the crystal's structure and ground state.", "r²SCAN puts the magnetic metals Cr, Fe and Co too low in energy beside many of their compounds, so one that has been made can seem unstable, most of all where that element is among its competing phases.", "r²SCAN can give a metal moments that are too large, or that the real one lacks, and can choose the wrong order."], "caution": "Some of these results are doubtful; see the notes after them.", "structure": {"cell": {"a": 7.229, "c": 4.118}, "sites": [["Cr", "2a", 0, 0, 0], ["Be", "8f", 0.25, 0.25, 0.25], ["Be", "8i", 0.349, 0, 0], ["Be", "8j", 0.2871, 0.5, 0]], "relaxed_in": "r²SCAN", "starting_structure": "a calculated one from the Materials Project"}, "values": {"highest_mode_slope_cm-1_per_GPa": 8.5, "highest_mode_gruneisen_parameter": 1.14, "least_gruneisen_parameter_of_modes_from_50_cm-1": 0.83, "modes": [{"frequency_cm-1": 257, "symmetry": "Eu", "allowed_in": "infrared", "gruneisen_parameter": 1.67, "slope_cm-1_per_GPa": 3.6, "kinetic_energy_and_motion": "Cr 65%, Be 35%"}, {"frequency_cm-1": 257, "symmetry": "A2u", "allowed_in": "infrared", "gruneisen_parameter": 1.41, "slope_cm-1_per_GPa": 3.0, "kinetic_energy_and_motion": "Cr 57%, Be 43%"}, {"frequency_cm-1": 298, "symmetry": "B1g", "allowed_in": "Raman", "gruneisen_parameter": 0.98, "slope_cm-1_per_GPa": 2.4, "kinetic_energy_and_motion": "Be 100%"}, {"frequency_cm-1": 334, "symmetry": "B2u", "allowed_in": "neither Raman nor infrared", "gruneisen_parameter": 1.59, "slope_cm-1_per_GPa": 4.4, "kinetic_energy_and_motion": "Be 100%"}, {"frequency_cm-1": 357, "symmetry": "Eg", "allowed_in": "Raman", "gruneisen_parameter": 1.26, "slope_cm-1_per_GPa": 3.8, "kinetic_energy_and_motion": "Be 100%"}, {"frequency_cm-1": 362, "symmetry": "B1u", "allowed_in": "neither Raman nor infrared", "gruneisen_parameter": 0.93, "slope_cm-1_per_GPa": 2.8, "kinetic_energy_and_motion": "Be 100%"}, {"frequency_cm-1": 396, "symmetry": "Eu", "allowed_in": "infrared", "gruneisen_parameter": 0.98, "slope_cm-1_per_GPa": 3.2, "kinetic_energy_and_motion": "Be 98%"}, {"frequency_cm-1": 397, "symmetry": "A2u", "allowed_in": "infrared", "gruneisen_parameter": 0.83, "slope_cm-1_per_GPa": 2.8, "kinetic_energy_and_motion": "Be 90%"}, {"frequency_cm-1": 462, "symmetry": "Eu", "allowed_in": "infrared", "gruneisen_parameter": 1.23, "slope_cm-1_per_GPa": 4.8, "kinetic_energy_and_motion": "Be 100%"}, {"frequency_cm-1": 482, "symmetry": "B2u", "allowed_in": "neither Raman nor infrared", "gruneisen_parameter": 0.83, "slope_cm-1_per_GPa": 3.4, "kinetic_energy_and_motion": "Be 100%"}, {"frequency_cm-1": 503, "symmetry": "B2g", "allowed_in": "Raman", "gruneisen_parameter": 1.32, "slope_cm-1_per_GPa": 5.6, "kinetic_energy_and_motion": "Be 100%"}, {"frequency_cm-1": 526, "symmetry": "A2g", "allowed_in": "neither Raman nor infrared", "gruneisen_parameter": 1.24, "slope_cm-1_per_GPa": 5.4, "kinetic_energy_and_motion": "Be 100%"}, {"frequency_cm-1": 527, "symmetry": "A2u", "allowed_in": "infrared", "gruneisen_parameter": 1.1, "slope_cm-1_per_GPa": 4.8, "kinetic_energy_and_motion": "Be 100%"}, {"frequency_cm-1": 534, "symmetry": "Eu", "allowed_in": "infrared", "gruneisen_parameter": 1.23, "slope_cm-1_per_GPa": 5.5, "kinetic_energy_and_motion": "Be 99%"}, {"frequency_cm-1": 539, "symmetry": "Eg", "allowed_in": "Raman", "gruneisen_parameter": 1.25, "slope_cm-1_per_GPa": 5.6, "kinetic_energy_and_motion": "Be 100%"}, {"frequency_cm-1": 542, "symmetry": "A1g", "allowed_in": "Raman", "gruneisen_parameter": 1.39, "slope_cm-1_per_GPa": 6.3, "kinetic_energy_and_motion": "Be 100%"}, {"frequency_cm-1": 572, "symmetry": "A1u", "allowed_in": "neither Raman nor infrared", "gruneisen_parameter": 1.06, "slope_cm-1_per_GPa": 5.1, "kinetic_energy_and_motion": "Be 100%"}, {"frequency_cm-1": 575, "symmetry": "B1g", "allowed_in": "Raman", "gruneisen_parameter": 1.36, "slope_cm-1_per_GPa": 6.5, "kinetic_energy_and_motion": "Be 100%"}, {"frequency_cm-1": 582, "symmetry": "A1g", "allowed_in": "Raman", "gruneisen_parameter": 1.37, "slope_cm-1_per_GPa": 6.7, "kinetic_energy_and_motion": "Be 100%"}, {"frequency_cm-1": 613, "symmetry": "B1u", "allowed_in": "neither Raman nor infrared", "gruneisen_parameter": 1.03, "slope_cm-1_per_GPa": 5.3, "kinetic_energy_and_motion": "Be 100%"}, {"frequency_cm-1": 614, "symmetry": "A2g", "allowed_in": "neither Raman nor infrared", "gruneisen_parameter": 1.09, "slope_cm-1_per_GPa": 5.6, "kinetic_energy_and_motion": "Be 100%"}, {"frequency_cm-1": 631, "symmetry": "Eu", "allowed_in": "infrared", "gruneisen_parameter": 1.11, "slope_cm-1_per_GPa": 5.9, "kinetic_energy_and_motion": "Be 100%"}, {"frequency_cm-1": 682, "symmetry": "B2u", "allowed_in": "neither Raman nor infrared", "gruneisen_parameter": 1.19, "slope_cm-1_per_GPa": 6.8, "kinetic_energy_and_motion": "Be 100%"}, {"frequency_cm-1": 700, "symmetry": "B2g", "allowed_in": "Raman", "gruneisen_parameter": 1.4, "slope_cm-1_per_GPa": 8.2, "kinetic_energy_and_motion": "Be 100%"}, {"frequency_cm-1": 740, "symmetry": "A2u", "allowed_in": "infrared", "gruneisen_parameter": 1.08, "slope_cm-1_per_GPa": 6.7, "kinetic_energy_and_motion": "Be 100%"}, {"frequency_cm-1": 751, "symmetry": "Eu", "allowed_in": "infrared", "gruneisen_parameter": 1.17, "slope_cm-1_per_GPa": 7.3, "kinetic_energy_and_motion": "Be 100%"}, {"frequency_cm-1": 889, "symmetry": "Eu", "allowed_in": "infrared", "gruneisen_parameter": 1.14, "slope_cm-1_per_GPa": 8.5, "kinetic_energy_and_motion": "Be 100%"}], "bulk_modulus_GPa": 120, "percent_change_of_axes_for_1_percent_of_volume": {"a": 0.34, "c": 0.32}}, "ground_state": {"method": "r²SCAN", "program": "dft", "energy_above_hull_meV_per_atom": 7, "magnetic_order": "ferromagnetic"}, "notes_on_the_results": {"notes": ["If it's really a metal, free electrons largely hide the infrared lines.", "A separate calculation of its harmonic spectrum, by frozen waves, found no imaginary mode at its own wavevectors."]}, "run_times": {"this_property": ["r²SCAN relaxation in a fixed cell, 5 runs (13 atoms, 864 k-points, spin-polarised): from 9 s (1 step) to 13 s (3 steps) on 16 vCPUs (AMD EPYC), summing to 52 s.", "r²SCAN finite-difference Γ-point phonons with their ground state, 3 runs (13 atoms, 864 k-points, spin-polarised): 2.7 to 4.7 min each on 16 vCPUs (Intel Xeon), summing to 11 min.", "Together these used 3.1 vCPU-hours."]}}